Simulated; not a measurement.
{"fragment": "Al(CH3)Cl2", "formula": "AlCH3Cl2", "face": "Cu(111)", "about": "Part of a network of reactions for the thermal atomic layer deposition of Cu on itself. The slab was cut from the crystal at rev-vdW-DF2's lattice (a = 3.608 Å), and is 6.2 Å thick, with its lowest 50% of atoms held. In rev-vdW-DF2's tests of this slab with Cl, CO and an adatom, a finer k-mesh than the energies' moved an energy of adsorption by up to 0.02 eV (1.4%), a wider cell (where the site was the same) by 0.03 eV (2.2%), and more held layers by 0.04 eV (3.0%), where the percentages are of those energies' mean size.", "method": "Plane-wave PAW DFT. rev-vdW-DF2 made the structures and vibrations, from starts that learned potentials proposed, and r²SCAN+rVV10, optB88-vdW and RPBE are single points on those structures. optB88-vdW is close kin to rev-vdW-DF2, so their agreement shows little, and RPBE has no dispersion, so it binds large fragments too weakly. A star marks what is adsorbed. Each fragment is alone in its cell on a clean face, where a film that grows is crowded and rough. Energies are electronic, with no zero-point energy unless they say so. The slab is Cu64, with its lowest 32 atoms held, in a cell of 0.90 nm² by 25 Å, with a dipole correction. Its k-mesh is 2×2 shifted for structures and 4×4 shifted for energies, which are extrapolated from a Gaussian smearing of 0.2 eV. Each energy had a search for lower electronic states. rev-vdW-DF2's also tested for a magnet, and the other methods have spin only where it found one. Free molecules and solids were relaxed in rev-vdW-DF2 too, in cells and meshes of their own, and each method has one cutoff for them and the slab. Atoms count as bonded within 1.22 times the sum of their covalent radii plus 0.1 Å, and hollows of different stacking aren't told apart. Wavenumbers are with the slab held still, so by the reduced mass the stretch of a bond to one of its atoms is too low, by up to about half where that atom is much the lighter.", "search": "The learned potential PET-MAD relaxed 112 starts, which were made by docking it at random sites. It then tried 64 changes to the lowest. Another learned potential relaxed 144 more starts. DFT relaxed 5 of the proposed structures.", "known_errors": ["Against 9 binding energies of H, O and small molecules on Ru, Rh and Ir, derived from measurements, the mean absolute error was 0.33 eV (29% of the mean size) in rev-vdW-DF2, 0.49 (43%) in r²SCAN+rVV10, 0.33 (29%) in optB88-vdW and 0.29 (25%) in RPBE. In rev-vdW-DF2, all of them were too strong. RPBE's error is mostly that of NH₃ and two alkanes, which it binds too weakly or not at all. In rev-vdW-DF2, 7 differences between them of over 0.2 eV (0.61 on average) were 25% off, and 100% had the right sign. So rev-vdW-DF2 missed our pass mark (0.2 eV and 25%, with differences under 50% off and 85% right in sign). Trends between faces are barely tested. No measured case had a halogen, a precursor or a large ligand, or was on Mo or a compound.", "In all 26 whole reactions that were checked against tabulated enthalpies (of metal halides, carbonyls and RuO₄), all four methods put the way from the gaseous precursor to the film too far uphill, by a mean 1.6 to 1.9 eV a molecule (47% to 57% of the mean size). Their spread doesn't show this error, and how it's shared among the steps is unknown.", "A random 75 early fragments were searched again, about three times as hard and from another seed. In rev-vdW-DF2 that found a state over 0.1 eV lower (3% of a mean formation energy) in 6 of them, by at most 0.8 eV. The larger ones among them had had about 50 to 65 starts on PET-MAD, where later ones have 112."], "first_starts_that_became_something_else_on_PET-MAD": {"Al(CH3)Cl* + Cl*": 1}, "adsorption_energy_eV": {"reaction": "Al(CH3)Cl2(g) → Al(CH3)Cl2*", "rev-vdW-DF2": -1.21, "r²SCAN+rVV10": -1.59, "optB88-vdW": -1.25, "RPBE": -0.15, "range": "1.44 eV, 137% of their mean size (0.38 eV without RPBE)", "signs": "agree"}, "formation_energy_eV": {"reaction": "Al(solid) + CH4(g) + 2 HCl(g) → Al(CH3)Cl2* + 1.5 H2(g)", "rev-vdW-DF2": -2.74, "r²SCAN+rVV10": -3.14, "optB88-vdW": -3.03, "RPBE": -1.57, "range": "1.57 eV, 60% of their mean size (0.40 eV without RPBE)", "signs": "agree"}, "desorption": {"about": "Whole, by detailed balance with an ideal gas, assuming that every collision sticks with no barrier, on 15 sites a nm². It may react sooner. The adsorbate's atoms vibrate harmonically on a rigid slab, with imaginary modes and those under 50 cm⁻¹ raised to that, which understates the entropy of what is loosely bound.", "°C": [200, 300, 400], "rev-vdW-DF2_zero_point_change_on_adsorbing_eV": 0.01, "free_energy_of_adsorption_at_10_Pa_eV": {"rev-vdW-DF2": [0.07, 0.32, 0.57], "r²SCAN+rVV10": [-0.32, -0.07, 0.18], "optB88-vdW": [0.03, 0.28, 0.53]}, "log10_rate_constant_per_s": {"rev-vdW-DF2": [4.6, 6.6, 8.1], "r²SCAN+rVV10": [0.5, 3.2, 5.2], "optB88-vdW": [4.2, 6.3, 7.8], "range": [4.1, 3.4, 2.9]}, "unbound_at_this_structure_or_too_weakly_bound_for_a_rate_in": ["RPBE"]}, "in_rev-vdW-DF2": {"bonded": "Al to 3 Cu; Cl to 1 Cu (×2)", "bonds_to_the_slab_Å": {"Al1–Cu(s)": [2.5, 2.75, 2.76], "Cl6–Cu(s)": [2.5], "Cl7–Cu(s)": [2.51]}, "own_bonds_Å": {"Al1–C2": 1.96, "C2–H3": 1.1, "C2–H4": 1.1, "C2–H5": 1.1, "Al1–Cl6": 2.24, "Al1–Cl7": 2.24}, "bader_charge_e": 0.02, "bader_charges_e": {"Al1": 2.15, "C2": -0.7, "H3": 0.01, "H4": 0.01, "H5": 0.01, "Cl6": -0.73, "Cl7": -0.73}, "work_function_eV": {"clean": 5.02, "with_it": 5.11}, "d_band_centre_of_the_bonded_atoms_when_clean_eV": -2.44, "largest_move_of_a_slab_atom_Å": 0.09, "wavenumbers_cm-1": "28 34 43 90 98 117 123 132 139 218 332 376 625 650 669 1159 1388 1395 2929 3013 3022", "structure_Å": "Al1 0.00 0.00 2.23; C2 0.00 -1.53 3.45; H3 0.89 -2.16 3.30; H4 -0.01 -1.17 4.49; H5 -0.90 -2.16 3.30; Cl6 -1.74 1.37 2.54; Cl7 1.75 1.36 2.53; Cu(s) 1.28 1.14 0.08; Cu(s) -0.01 -1.07 -0.03; Cu(s) -1.31 1.15 0.09"}, "run_times": ["a search for a fragment's poses with the learned potential PET-MAD (71 atoms): 393 s on 16 vCPUs (AMD EPYC).", "relaxations with a learned potential, and not DFT (71 atoms): 19 s on one shared H100.", "rev-vdW-DF2 relaxation of a slab, 6 runs (64 to 71 atoms): 33 to 270 s each on 16 vCPUs (AMD EPYC, Intel Xeon).", "rev-vdW-DF2 single point on a slab, with a search for lower electronic states, 3 runs (64 to 71 atoms): 22 to 388 s each on 16 vCPUs (AMD EPYC).", "r²SCAN+rVV10 single point on a slab, with a search for lower electronic states, 2 runs (64 to 71 atoms): 210 to 394 s each on 16 vCPUs (AMD EPYC).", "optB88-vdW single point on a slab, with a search for lower electronic states, 2 runs (64 to 71 atoms): 73 to 91 s each on 16 vCPUs (AMD EPYC, Intel Xeon).", "RPBE single point on a slab, with a search for lower electronic states, 2 runs (64 to 71 atoms): 50 to 51 s each on 16 vCPUs (AMD EPYC).", "rev-vdW-DF2 force constants of an adsorbate by finite differences in the DFT code, 2 runs (71 atoms): 285 to 585 s each on 16 vCPUs (AMD EPYC, Intel Xeon)."]}